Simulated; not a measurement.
{"material": "amorphous Ta₆₅Ga₃₅ oxide", "family": "optical oxide films and glasses", "design": {"base": "Ta", "second": "Ga", "second_percent": 35, "third": null, "third_percent": 0, "fourth": null, "fourth_percent": 0}, "nominal_atomic_percent": {"Ga": 11.11, "O": 68.25, "Ta": 20.63}, "method": "One cell of this glass, which learned potentials quenched from the melt and DFT then relaxed. One cell's values scatter about the glass's. Springs kept the hot anions from pairing. So fast a quench leaves more disorder than a real glass has, and the composition may really crystallise or unmix. VASP then calculated the cells in r²SCAN+rVV10 at one k-point, without spin. A cell counts as relaxed if no force is over 0.15 eV/Å. A learned potential proposes how the ions follow a strain or a field, and directions in which it slides are pinned. That can leave one cell's modulus a fifth too high. The moduli are Voigt's averages, an upper bound. Neighbours are counted within 1.32 times the cation's usual distance to its three nearest anions, and their means are over the cations. The mean bond length averages each kind of bond's median. The formation energy is from the elements' crystals and molecules, whose runs had their own cutoff and k-meshes, with no correction. The electrons' responses are plain r²SCAN's. The spectrum is of independent electrons on a finer mesh, with the empty bands raised by HSE06's shift. Tauc's line is fitted where α is 30,000 to 200,000 per cm, and no gap is given where it ends well below the cells' lowest transitions. The index is at 633 nm, from ε∞ in a finite field, with that spectrum's dispersion.", "check_against_measurements": {"summary": "Against measurements on dense films and bulk glasses of oxides and oxynitrides, this method's mean error, and its root-mean-square error in a change, were: density 1% low and 5% (45 cases); Young's modulus 18% low and 21% (29 cases); index 1% high and 3% (34 cases); dielectric constant κ 3% low and 37% (76 cases); Tauc gap 13% low and 23% (31 cases, and 1 with no value). Over amorphous materials of all sorts, they were 1% high and 2% for 50 bond lengths, and 1% high and 13% for 53 coordination numbers. No formation energy or thermal conductivity was compared.", "properties": {"density": {"bar": "met", "least_change_taken_as_resolved": "12%"}, "Young's modulus": {"bar": "missed, with an error in a change of 21% (23% among films), against a bar of 11% and 64% for predicting no change", "least_change_taken_as_resolved": "26%"}, "refractive index": {"bar": "missed, with an error in a change of 4.1% among films, against a bar of 3.5% and 19% for predicting no change", "least_change_taken_as_resolved": "7%"}, "dielectric constant κ": {"bar": "missed, with an error in a change of 37% (45% among films), against a bar of 15% and 90% for predicting no change", "least_change_taken_as_resolved": "57%"}, "Tauc gap": {"bar": "missed, with an error in a change of 23%, against a bar of 9% and 39% for predicting no change", "least_change_taken_as_resolved": "26%"}, "mean bond length": {"bar": "missed, with an error in a change of 2.7% among films, against a bar of 2% and 22% for predicting no change", "least_change_taken_as_resolved": "4%"}, "mean coordination number": {"bar": "missed, with an error in a change of 13% (15% among films), against a bar of 10% and 69% for predicting no change", "least_change_taken_as_resolved": "17%"}}}, "atoms_in_the_cell": {"Ga": 11, "O": 69, "Ta": 21}, "density_g_per_cm3": 6.462, "youngs_modulus_gpa": 85.482, "mean_coordination": 5.125, "mean_bond_length_angstrom": 1.922, "formation_energy_ev_per_atom": -2.723, "bulk_modulus_gpa": 61.807, "shear_modulus_gpa": 33.668, "failures": [], "structure_from_the_learned_potential": {"cubic_cell_side_angstrom": 11.377, "positions_angstrom": {"Ga": [[10.086, 4.837, 7.209], [0.093, 10.783, 6.945], [3.952, 0.031, 0.372], [6.872, 4.49, 5.939], [9.99, 4.422, 9.977], [7.536, 5.624, 8.779], [5.757, 4.561, 1.836], [10.076, 7.951, 5.234], [6.732, 8.645, 8.123], [8.675, 3.588, 1.062], [9.291, 2.087, 7.727]], "O": [[1.278, 2.35, 2.411], [8.445, 0.503, 4.449], [8.178, 4.963, 7.167], [1.229, 0.496, 8.073], [2.422, 7.754, 0.099], [9.798, 0.396, 7.13], [6.349, 9.952, 9.251], [6.303, 0.904, 10.474], [8.422, 9.221, 7.442], [1.756, 2.289, 10.432], [8.092, 4.444, 10.064], [4.259, 1.143, 7.872], [3.096, 6.396, 2.32], [5.212, 8.268, 7.161], [10.822, 1.589, 4.141], [7.361, 0.114, 1.286], [3.053, 0.921, 3.666], [5.14, 10.014, 0.408], [7.882, 7.401, 8.885], [11.321, 6.954, 4.365], [7.573, 9.472, 4.81], [0.506, 5.838, 2.284], [10.189, 9.738, 5.506], [7.74, 8.779, 0.074], [7.47, 3.28, 4.721], [9.716, 3.055, 6.165], [2.03, 4.412, 0.617], [9.951, 4.394, 3.858], [3.646, 5.525, 6.831], [9.976, 6.938, 6.756], [1.753, 2.553, 5.627], [11.105, 9.237, 7.958], [2.177, 4.996, 4.573], [2.836, 3.351, 8.001], [5.183, 8.105, 4.342], [5.738, 5.861, 8.59], [5.19, 3.377, 9.727], [6.81, 3.464, 0.771], [7.081, 8.909, 2.486], [1.09, 11.218, 5.42], [3.207, 5.609, 9.797], [8.974, 5.287, 1.57], [11.153, 1.178, 0.59], [4.988, 3.472, 3.075], [9.43, 10.555, 2.154], [0.528, 4.944, 6.828], [7.515, 2.224, 8.38], [9.096, 10.8, 10.856], [5.932, 0.138, 3.376], [5.081, 1.684, 5.246], [9.015, 2.23, 2.297], [1.504, 8.515, 2.894], [10.676, 3.85, 0.207], [10.132, 8.037, 10.298], [3.272, 0.176, 10.078], [10.191, 5.904, 8.891], [2.583, 10.677, 1.334], [6.145, 6.097, 5.39], [9.892, 7.772, 1.843], [4.826, 5.428, 0.526], [4.482, 1.446, 1.347], [5.621, 3.62, 7.031], [2.804, 7.466, 5.167], [0.068, 9.692, 0.5], [6.494, 6.06, 2.647], [6.972, 0.198, 6.768], [8.671, 2.134, 11.085], [10.358, 3.299, 8.586], [8.745, 7.061, 4.167]], "Ta": [[6.754, 10.362, 11.013], [9.818, 7.945, 8.387], [1.675, 9.125, 1.172], [4.551, 7.155, 5.856], [4.303, 4.694, 8.631], [1.284, 1.315, 4.322], [9.398, 0.681, 0.864], [3.076, 5.919, 0.414], [4.71, 1.612, 3.199], [5.726, 1.67, 6.924], [10.123, 6.083, 2.809], [1.796, 6.688, 3.662], [2.561, 1.399, 8.914], [9.607, 8.958, 0.436], [6.879, 2.615, 10.248], [9.26, 2.73, 4.29], [2.103, 4.286, 6.308], [8.481, 10.658, 6.028], [0.893, 2.821, 0.668], [6.875, 7.489, 3.694], [7.581, 10.69, 3.078]]}}, "structure_relaxed_by_dft": {"cubic_cell_side_angstrom": 11.337, "positions_angstrom": {"Ga": [[10.051, 4.805, 7.182], [0.104, 10.712, 6.914], [3.942, 0.058, 0.373], [6.829, 4.473, 5.919], [9.967, 4.401, 9.97], [7.494, 5.608, 8.768], [5.715, 4.579, 1.819], [10.047, 7.919, 5.213], [6.696, 8.614, 8.11], [8.644, 3.566, 1.068], [9.256, 2.07, 7.715]], "O": [[1.308, 2.347, 2.431], [8.426, 0.501, 4.437], [8.133, 4.947, 7.152], [1.198, 0.5, 8.039], [2.411, 7.77, 0.067], [9.762, 0.377, 7.111], [6.317, 9.942, 9.22], [6.263, 0.901, 10.45], [8.397, 9.176, 7.416], [1.787, 2.311, 10.397], [8.057, 4.415, 10.047], [4.24, 1.12, 7.843], [3.116, 6.404, 2.295], [5.158, 8.28, 7.161], [10.795, 1.571, 4.153], [7.358, 0.126, 1.269], [3.076, 0.879, 3.65], [5.115, 9.975, 0.441], [7.868, 7.386, 8.892], [11.286, 6.908, 4.348], [7.565, 9.415, 4.78], [0.506, 5.746, 2.295], [10.173, 9.71, 5.48], [7.709, 8.723, 0.055], [7.403, 3.204, 4.739], [9.666, 3.04, 6.149], [2.079, 4.424, 0.627], [9.862, 4.339, 3.818], [3.629, 5.517, 6.803], [9.931, 6.89, 6.729], [1.772, 2.507, 5.607], [11.076, 9.179, 7.946], [2.214, 4.962, 4.525], [2.829, 3.338, 7.971], [5.151, 8.12, 4.338], [5.704, 5.884, 8.568], [5.159, 3.374, 9.707], [6.764, 3.427, 0.788], [7.036, 8.878, 2.455], [1.126, 11.131, 5.405], [3.159, 5.611, 9.732], [8.916, 5.284, 1.527], [11.147, 1.204, 0.586], [4.935, 3.52, 3.085], [9.401, 10.505, 2.148], [0.523, 4.909, 6.762], [7.465, 2.221, 8.346], [9.063, 10.747, 10.787], [5.931, 0.175, 3.339], [5.05, 1.695, 5.234], [8.972, 2.187, 2.29], [1.473, 8.476, 2.847], [10.665, 3.842, 0.239], [10.133, 7.953, 10.285], [3.243, 0.148, 10.034], [10.163, 5.873, 8.865], [2.552, 10.69, 1.339], [6.116, 6.104, 5.395], [9.901, 7.73, 1.839], [4.863, 5.49, 0.474], [4.46, 1.495, 1.333], [5.567, 3.626, 7.029], [2.765, 7.449, 5.151], [0.036, 9.718, 0.474], [6.477, 6.045, 2.656], [6.945, 0.191, 6.741], [8.652, 2.119, 11.038], [10.326, 3.277, 8.574], [8.718, 7.018, 4.15]], "Ta": [[6.728, 10.326, 10.987], [9.789, 7.886, 8.373], [1.652, 9.132, 1.139], [4.513, 7.162, 5.851], [4.284, 4.684, 8.59], [1.308, 1.267, 4.298], [9.403, 0.666, 0.837], [3.095, 5.95, 0.378], [4.705, 1.646, 3.195], [5.71, 1.672, 6.915], [10.075, 6.029, 2.806], [1.795, 6.657, 3.63], [2.544, 1.388, 8.874], [9.573, 8.904, 0.431], [6.844, 2.616, 10.23], [9.203, 2.654, 4.279], [2.108, 4.253, 6.261], [8.456, 10.61, 6.021], [0.94, 2.844, 0.684], [6.84, 7.481, 3.704], [7.559, 10.644, 3.053]]}}, "run_times": ["melt and quench on the learned potential PET-MAD-S 1.6 (with VASP's single points, to correct its pressure), 6 runs (100 to 101 atoms): 7,829 to 10,458 s each on 4 vCPUs (AMD EPYC).", "r²SCAN+rVV10 relaxation in VASP, 6 runs (100 to 101 atoms): 872 to 2,068 s each on 16 vCPUs (AMD EPYC, Intel Xeon).", "r²SCAN response to a field in VASP, 4 runs (100 to 101 atoms): 1,751 to 4,038 s each on 16 vCPUs (AMD EPYC).", "r²SCAN+rVV10 force constants in VASP, 4 runs (100 to 101 atoms): 1,141 to 1,394 s each on 16 vCPUs (AMD EPYC, Intel Xeon).", "r²SCAN+rVV10 elastic constants in VASP, 6 runs (100 to 101 atoms): 1,912 to 2,675 s each on 16 vCPUs (AMD EPYC, Intel Xeon).", "HSE06 levels in VASP, 4 runs (100 to 101 atoms): 258 to 466 s each on 16 vCPUs (AMD EPYC, Intel Xeon).", "r²SCAN optical spectrum in VASP, 4 runs (100 to 101 atoms): 612 to 1,150 s each on 16 vCPUs (AMD EPYC, Intel Xeon).", "r²SCAN response to a field in VASP (again, by damped steps, as the Born charges had missed their sum rule) (101 atoms): 5,116 s on 16 vCPUs (AMD EPYC)."]}